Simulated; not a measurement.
{"formula": "SrHfO3", "space_group": "P4/mbm", "property": "infrared spectrum", "method": {"name": "r²SCAN, from the harmonic vibrations at Γ and the Born charges", "program": "dft", "known_error": "In our tests of r²SCAN on 200 measured infrared and Raman lines of 41 crystals, half of the frequencies were within 1.6% and nine in ten within 7%, soft ones worst, but no intensity was compared with a measurement."}, "notes": ["Only a few kinds of bond are examined in naming a mode's motion, so it may also stretch others.", "The lines are at their harmonic, transverse frequencies. Stability away from Γ wasn't calculated. Intensities are areas, averaged over directions and for a mole of the formula as it's written. A relative one has the largest as 100, and is null where symmetry forbids the line. Brackets give the direction of the field that is absorbed. Only the main shares of the kinetic energy are given.", "The values leave out spin–orbit coupling.", "The remaining notes are on the crystal's structure and ground state.", "The gap in r²SCAN is typically 20 to 30% too narrow, by our tests."], "caution": "Some of these results are doubtful; see the notes after them.", "structure": {"cell": {"a": 5.748, "c": 4.152}, "sites": [["Sr", "2c", 0, 0.5, 0.5], ["Hf", "2a", 0, 0, 0], ["O", "2b", 0, 0, 0.5], ["O", "4g", 0.1983, 0.6983, 0]], "relaxed_in": "r²SCAN", "starting_structure": "a calculated one from the Materials Project"}, "values": {"infrared_active_lines": 10, "strongest_line_cm-1": 541, "its_intensity_km_per_mol": 1311, "total_intensity_km_per_mol": 5618, "highest_polar_longitudinal_frequency_cm-1": 733, "lines": [{"frequency_cm-1": 50, "symmetry": "Eu (⊥ c)", "relative_intensity": 21, "raman_active": false, "kinetic_energy": "Sr 76%"}, {"frequency_cm-1": 96, "symmetry": "B1u", "relative_intensity": null, "raman_active": false, "kinetic_energy": "Sr 90%"}, {"frequency_cm-1": 102, "symmetry": "Eu (⊥ c)", "relative_intensity": 30, "raman_active": false, "kinetic_energy": "Sr 69%, O 21%"}, {"frequency_cm-1": 114, "symmetry": "A1u", "relative_intensity": null, "raman_active": false, "kinetic_energy": "Hf 98%"}, {"frequency_cm-1": 139, "symmetry": "A2u (∥ c)", "relative_intensity": 11, "raman_active": false, "kinetic_energy": "Sr 72%, Hf 19%"}, {"frequency_cm-1": 152, "symmetry": "Eu (⊥ c)", "relative_intensity": 4, "raman_active": false, "kinetic_energy": "O 51%, Hf 42%"}, {"frequency_cm-1": 194, "symmetry": "Eu (⊥ c)", "relative_intensity": 67, "raman_active": false, "kinetic_energy": "O 67%, Hf 25%"}, {"frequency_cm-1": 216, "symmetry": "A2u (∥ c)", "relative_intensity": 83, "raman_active": false, "kinetic_energy": "O 76%, Hf 23%"}, {"frequency_cm-1": 226, "symmetry": "B1u", "relative_intensity": null, "raman_active": false, "kinetic_energy": "O 90%"}, {"frequency_cm-1": 238, "symmetry": "A1g", "relative_intensity": null, "raman_active": true, "kinetic_energy": "O 100%"}, {"frequency_cm-1": 248, "symmetry": "Eu (⊥ c)", "relative_intensity": 59, "raman_active": false, "kinetic_energy": "O 76%, Hf 24%"}, {"frequency_cm-1": 305, "symmetry": "Eg", "relative_intensity": null, "raman_active": true, "kinetic_energy": "O 100%"}, {"frequency_cm-1": 318, "symmetry": "Eu (⊥ c)", "relative_intensity": 0, "raman_active": false, "kinetic_energy": "O 58%, Hf 29%"}, {"frequency_cm-1": 444, "symmetry": "B2g", "relative_intensity": null, "raman_active": true, "kinetic_energy": "O 100%"}, {"frequency_cm-1": 535, "symmetry": "A1u", "relative_intensity": null, "raman_active": false, "kinetic_energy": "O 98%", "motion": "stretches Hf–O"}, {"frequency_cm-1": 541, "symmetry": "Eu (⊥ c)", "relative_intensity": 100, "raman_active": false, "kinetic_energy": "O 99%", "motion": "stretches Hf–O"}, {"frequency_cm-1": 560, "symmetry": "A2u (∥ c)", "relative_intensity": 53, "raman_active": false, "kinetic_energy": "O 99%", "motion": "stretches Hf–O"}, {"frequency_cm-1": 607, "symmetry": "B1g", "relative_intensity": null, "raman_active": true, "kinetic_energy": "O 100%", "motion": "stretches Hf–O"}, {"frequency_cm-1": 797, "symmetry": "A2g", "relative_intensity": null, "raman_active": false, "kinetic_energy": "O 100%", "motion": "stretches Hf–O"}]}, "ground_state": {"method": "r²SCAN", "program": "dft", "energy_above_hull_meV_per_atom": 13, "magnetic_order": "none"}, "notes_on_the_results": {"notes": ["By symmetry, the optical modes are A1g + B1g + B2g + Eg, seen in Raman spectra alone; 3A2u + 7Eu, seen in infrared spectra alone; and 2A1u + A2g + 2B1u, seen in neither.", "The second strongest line, at 216 cm⁻¹, is 83% as strong as the strongest, so a small error could make them change places.", "The Born charges, as means over directions and each element's atoms, are 2.55 for Sr, 5.63 for Hf and −2.73 for O. A line's dipole needn't follow from the mean Born charges, since their principal values run from −4.49 to −1.82 for O.", "The remaining notes are on the crystal's structure and ground state.", "The crystal lies 13 meV per atom above another structure of this formula, one from the Materials Project in space group Pnma."]}, "run_times": {"this_property": ["r²SCAN DFPT Γ-point phonons, permittivity and Born charges with their ground state (10 atoms, 72 k-points, further k-points of its own for the field's response): 11 s on 16 vCPUs (AMD EPYC)."]}}